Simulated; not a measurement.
{"formula": "Ti2Co3Sn", "space_group": "P-3m1", "property": "electric field gradients and quadrupole couplings", "method": {"name": "r²SCAN", "program": "dft", "known_error": "In our tests on 74 crystals, none a known magnet or with a U, 83 quadrupole couplings lay typically 10% from the measured ones, but small ones can be far off, and in four salts with nearly degenerate d orbitals Fe's Mössbauer splittings were mostly 1.6 to 3 times too large."}, "notes": ["The gradients are for atoms at rest. Vzz is the tensor's principal value of largest size. A coupling is the size of eQVzz/h, for the isotope's tabulated quadrupole moment Q (Stone, IAEA, INDC(NDS)-0833, 2021). A site's number counts its element's sites in the structure's order.", "Spin–orbit coupling is left out, which can move the gradients at and beside Sn. In our tests it moved some heavy elements' by next to nothing, and Bi's in Bi₂Se₃ by over half.", "The gradients are those of the magnetic state, whose order, uneven filling of the orbitals or slight distortion can give a site a gradient or an asymmetry that the structure's symmetry forbids. Where it makes a site's atoms differ, the largest is given. An NQR line leaves out the hyperfine field of that order, which would split it.", "The remaining notes are on the crystal's structure and ground state.", "r²SCAN can give a metal moments that are too large, or that the real one lacks, and can choose the wrong order."], "caution": "Some of these results are doubtful; see the notes after them.", "structure": {"cell": {"a": 4.257, "c": 10.508}, "sites": [["Ti", "1a", 0, 0, 0], ["Ti", "1b", 0, 0, 0.5], ["Ti", "2d", "1/3", "2/3", 0.1681], ["Co", "2c", 0, 0, 0.2395], ["Co", "2d", "1/3", "2/3", 0.4184], ["Co", "2d", "1/3", "2/3", 0.9246], ["Sn", "2d", "1/3", "2/3", 0.6683]], "relaxed_in": "r²SCAN", "starting_structure": "a calculated one from the Alexandria database"}, "values": {"sites": {"Ti1": {"Vzz_1e21_V_per_m2": -0.86, "asymmetry": 0.0, "isotope": "49Ti", "quadrupole_coupling_size_MHz": 5.16, "highest_NQR_line_MHz": 1.11}, "Ti2": {"Vzz_1e21_V_per_m2": 1.64, "asymmetry": 0.0, "isotope": "49Ti", "quadrupole_coupling_size_MHz": 9.78, "highest_NQR_line_MHz": 2.1}, "Ti3": {"Vzz_1e21_V_per_m2": -0.57, "asymmetry": 0.0, "isotope": "49Ti", "quadrupole_coupling_size_MHz": 3.38, "highest_NQR_line_MHz": 0.725}, "Co1": {"Vzz_1e21_V_per_m2": 0.46, "asymmetry": 0.0, "Vzz_axis": "along c (towards a neighbouring Ti)", "isotope": "59Co", "quadrupole_coupling_size_MHz": 4.69, "highest_NQR_line_MHz": 1.0}, "Co2": {"Vzz_1e21_V_per_m2": 0.17, "asymmetry": 0.0, "Vzz_axis": "along c (along its bonds to Sn and Ti)", "isotope": "59Co", "quadrupole_coupling_size_MHz": 1.68, "highest_NQR_line_MHz": 0.36}, "Co3": {"Vzz_1e21_V_per_m2": 0.15, "asymmetry": 0.0, "Vzz_axis": "along c (along its bonds to Sn and Ti)", "isotope": "59Co", "quadrupole_coupling_size_MHz": 1.55, "highest_NQR_line_MHz": 0.331}, "Sn": {"Vzz_1e21_V_per_m2": 1.65, "asymmetry": 0.0}}}, "ground_state": {"method": "r²SCAN", "program": "dft", "energy_above_hull_meV_per_atom": 0, "magnetic_order": "ferromagnetic"}, "notes_on_the_results": {"notes": ["By Löwdin's projections, Co1's d orbitals hold 7.90 electrons, and dxy + dx²−y² − (dxz + dyz)/2 − dz² is +0.05, with z along the axis of Vzz; Co2's d orbitals hold 7.94 electrons, and dxy + dx²−y² − (dxz + dyz)/2 − dz² is +0.01, with z along the axis of Vzz; Co3's d orbitals hold 7.80 electrons, and dxy + dx²−y² − (dxz + dyz)/2 − dz² is −0.01, with z along the axis of Vzz. These counts move charge from anions to cations, so they compare only between sites with like neighbours, and to about 0.03 electron. A positive imbalance makes Vzz more positive, but uneven p orbitals, which aren't counted, often outweigh it.", "At Ti1, Ti2, Ti3 and Sn, a coarser mesh of k-points may change the gradient by up to a quarter, or by 0.04 × 10²¹ V/m² where it is small."]}, "run_times": {"this_property": ["r²SCAN single point with electric field gradients, 2 runs (12 atoms, spin-polarised): 47 s (576 k-points) and 51 s (1,125 k-points) on 16 vCPUs.", "r²SCAN single point (12 atoms, 576 k-points, spin-polarised): 35 s on 16 vCPUs (AMD EPYC).", "Together these used 35 vCPU-minutes."]}}